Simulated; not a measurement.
{"formula": "Au5Al3", "space_group": "P4/mmm", "property": "orbital make-up of the electronic states", "method": {"name": "r²SCAN, with Löwdin's projections of the states", "program": "our DFT code", "known_error": "In our tests on 61 crystals, our DFT code and VASP agreed within 0.05 eV on a centre and 1 point on a share nine times in ten, but another choice of orbitals often changes a share by 10 to 60% of itself, and typically moves a centre by 0.1 eV, or by 0.3 for an early metal's d and 0.7 for a metal's p."}, "notes": ["Our DFT code projects the states on free atoms' orbitals, made orthogonal by Löwdin's method, and our own script averages over energy, so counts and shares are approximate.", "A shell's centre is the mean energy of the middle 80% of its filled states, over all its element's atoms, and its marks are the means around their 10% and 90% points. Its count includes its share of the bonds, so a formally empty shell has one too.", "Energies are from the Fermi level, and states are counted down to −12 eV, or −17 for Al 3p. A shell may have gaps between its marks, so its centre is a mean and needn't be a level. Weight in a distant band can pull a mark far out, and the centre too.", "Densities of states are of both spins, and are converged to about 5%, except beside narrow peaks and in dips. Those at the Fermi level are averaged over about 0.1 eV, so beside a steep edge they take in its tail.", "These states are calculated without spin–orbit coupling, which would split Au 5d."], "caution": "Some of these results are doubtful; see the notes after them.", "structure": {"cell": {"a": 3.402, "c": 11.353}, "sites": [["Au", "1a", 0, 0, 0], ["Au", "2g", 0, 0, 0.2413], ["Au", "2h", 0.5, 0.5, 0.3804], ["Al", "1b", 0, 0, 0.5], ["Al", "2h", 0.5, 0.5, 0.1322]], "relaxed_in": "r²SCAN", "starting_structure": "a calculated one from the Alexandria database"}, "values": {"filled_shells": {"Au 5d": {"electrons_per_atom": 9.6, "centre_eV": -5.45, "lower_mark_eV": -7.3, "upper_mark_eV": -3.6}, "Al 3p": {"electrons_per_atom": 2.4, "centre_eV": -4.74, "lower_mark_eV": -8.7, "upper_mark_eV": -0.9}}, "states_at_the_fermi_level_per_eV_per_atom": 0.23, "mean_states_per_eV_per_atom_in_ranges_from_the_fermi_level": {"−1.5 to 0 eV": 0.27, "−0.3 to 0 eV": 0.24, "0 to 0.3 eV": 0.21, "0 to 1.5 eV": 0.21}, "shares_at_the_fermi_level_percent": {"Al 3p": 37, "Au 5d": 15, "the rest": 47}, "states_at_the_fermi_level_per_eV_per_atom_of_its_element": {"Au 5d": 0.055, "Al 3p": 0.23}}, "ground_state": {"method": "r²SCAN", "program": "our DFT code", "energy_above_hull_meV_per_atom": 47, "magnetic_order": "none"}, "notes_on_the_results": {"notes": ["Within 1.5 eV of the Fermi level the density of states, per eV and atom and averaged over about 0.1 eV, is highest (0.34) at the lower end of that range. Within 1.5 eV of the Fermi level it is lowest (0.17) at +0.60 eV.", "The rest of the states lies in shells that aren't named, such as most elements' outer s, or in no orbital, as between the atoms. At the Fermi level it is so large that the named shells are a poor description. Most metals' empty p shells aren't projected on, so their neighbours' counts and shares take in part of that weight."]}, "run_times": {"this_property": ["Our DFT code, r²SCAN single point with density of states (8 atoms, 300 k-points, 2,166-point k-mesh for the density of states): 28 s on 4 vCPUs (AMD EPYC)."]}}